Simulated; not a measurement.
{"formula": "Ca2GeSiN4", "space_group": "I-4", "property": "shifts of the vibrations at Γ with pressure", "method": {"name": "harmonic modes at Γ, from force constants by perturbation theory in r²SCAN, in cells with 2% less and more volume, with the shape and atoms relaxed", "program": "The DFT code, with our own scripts for the modes and their slopes", "known_error": "In our tests on 14 insulators without moments, half of 62 measured slopes, all under 10 cm⁻¹ per GPa, were met within 0.4, and nine in ten within 1.1."}, "notes": ["A Grüneisen parameter is −d ln ν/d ln V, and a slope is that times the frequency over the bulk modulus, both at zero pressure and 0 K.", "In our tests, two codes' Grüneisen parameters differed by up to 0.15 for lines above 170 cm⁻¹, and mostly by up to 0.4 for those from 90 to 150, and none under 90 was compared. For a line near 90 cm⁻¹ that pressure softens fast, they were −5.9 and −4.4.", "Polar modes are taken at their transverse frequencies.", "Wavevectors q are in the reciprocal axes of the conventional cell.", "The remaining notes are on the crystal's structure and ground state.", "The gap in r²SCAN is typically 20 to 30% too narrow, by our tests."], "caution": "Some of these results are doubtful; see the notes after them.", "values": {"highest_mode_slope_cm-1_per_GPa": 5.2, "highest_mode_gruneisen_parameter": 0.75, "least_gruneisen_parameter_of_modes_from_50_cm-1": -0.18, "modes": [{"frequency_cm-1": 147, "symmetry": "B", "allowed_in": "Raman and infrared", "gruneisen_parameter": 3.3, "slope_cm-1_per_GPa": 3.9, "kinetic_energy_and_motion": "Ca 67%, N 17%"}, {"frequency_cm-1": 196, "symmetry": "B", "allowed_in": "Raman and infrared", "gruneisen_parameter": 1.01, "slope_cm-1_per_GPa": 1.6, "kinetic_energy_and_motion": "Ca 99%"}, {"frequency_cm-1": 245, "symmetry": "E", "allowed_in": "Raman and infrared", "gruneisen_parameter": 1.55, "slope_cm-1_per_GPa": 3.1, "kinetic_energy_and_motion": "Ca 58%, N 21%, Ge 18%"}, {"frequency_cm-1": 266, "symmetry": "E", "allowed_in": "Raman and infrared", "gruneisen_parameter": 0.81, "slope_cm-1_per_GPa": 1.7, "kinetic_energy_and_motion": "Ca 72%, N 23%"}, {"frequency_cm-1": 289, "symmetry": "E", "allowed_in": "Raman and infrared", "gruneisen_parameter": 1.39, "slope_cm-1_per_GPa": 3.3, "kinetic_energy_and_motion": "N 56%, Ca 32%"}, {"frequency_cm-1": 352, "symmetry": "B", "allowed_in": "Raman and infrared", "gruneisen_parameter": 0.24, "slope_cm-1_per_GPa": 0.7, "kinetic_energy_and_motion": "Ge 52%, N 42%"}, {"frequency_cm-1": 357, "symmetry": "A", "allowed_in": "Raman", "gruneisen_parameter": -0.18, "slope_cm-1_per_GPa": -0.5, "kinetic_energy_and_motion": "N 100%"}, {"frequency_cm-1": 405, "symmetry": "E", "allowed_in": "Raman and infrared", "gruneisen_parameter": 0.73, "slope_cm-1_per_GPa": 2.4, "kinetic_energy_and_motion": "Si 36%, N 32%, Ge 28%"}, {"frequency_cm-1": 506, "symmetry": "B", "allowed_in": "Raman and infrared", "gruneisen_parameter": 0.24, "slope_cm-1_per_GPa": 1.0, "kinetic_energy_and_motion": "Si 58%, N 40%"}, {"frequency_cm-1": 539, "symmetry": "A", "allowed_in": "Raman", "gruneisen_parameter": 1.19, "slope_cm-1_per_GPa": 5.2, "kinetic_energy_and_motion": "N 100%"}, {"frequency_cm-1": 636, "symmetry": "E", "allowed_in": "Raman and infrared", "gruneisen_parameter": 0.93, "slope_cm-1_per_GPa": 4.8, "kinetic_energy_and_motion": "N 62%, Si 32%"}, {"frequency_cm-1": 640, "symmetry": "B", "allowed_in": "Raman and infrared", "gruneisen_parameter": 1.13, "slope_cm-1_per_GPa": 5.8, "kinetic_energy_and_motion": "N 94%"}, {"frequency_cm-1": 784, "symmetry": "B", "allowed_in": "Raman and infrared", "gruneisen_parameter": 0.81, "slope_cm-1_per_GPa": 5.2, "kinetic_energy_and_motion": "N 83%, Si 15%; stretches Si–N and Ge–N"}, {"frequency_cm-1": 840, "symmetry": "E", "allowed_in": "Raman and infrared", "gruneisen_parameter": 1.0, "slope_cm-1_per_GPa": 6.8, "kinetic_energy_and_motion": "N 82%, Si 17%; stretches Si–N"}, {"frequency_cm-1": 855, "symmetry": "A", "allowed_in": "Raman", "gruneisen_parameter": 0.75, "slope_cm-1_per_GPa": 5.2, "kinetic_energy_and_motion": "N 100%; stretches Ge–N and Si–N"}], "bulk_modulus_GPa": 124, "percent_change_of_axes_for_1_percent_of_volume": {"a": 0.09, "c": 0.81}}, "structure": {"cell": {"a": 5.327, "c": 7.068}, "sites": [["Ca", "2a", 0, 0, 0], ["Ca", "2c", 0, 0.5, 0.25], ["Ge", "2b", 0, 0, 0.5], ["Si", "2d", 0, 0.5, 0.75], ["N", "8g", 0.1591, 0.2599, 0.6295]], "relaxed_in": "r²SCAN", "starting_structure": "a calculated one from the Open Quantum Materials Database"}, "ground_state": {"method": "r²SCAN", "program": "dft", "energy_above_hull_meV_per_atom": 16, "magnetic_order": "none"}, "notes_on_the_results": {"notes": ["Its harmonic spectrum, by frozen waves, has a mode of 41i cm⁻¹ at the zone-boundary point q = (0, 0, 1), so the crystal may distort at 0 K, and all of this is for the undistorted structure.", "The remaining notes are on the crystal's structure and ground state.", "The crystal lies 16 meV per atom above another structure of this formula, one from our own calculations in space group Pc."]}, "run_times": {"this_property": ["r²SCAN relaxation in a fixed cell, 5 runs (8 atoms, 7×7×7 k-mesh): from 7 s (1 step) to 10 s (3 steps) on 16 vCPUs (AMD EPYC), summing to 43 s.", "r²SCAN DFPT Γ-point phonons with their ground state, 3 runs (8 atoms, 108 k-points): 10 to 19 s each on 16 vCPUs (Intel Xeon), summing to 43 s.", "Together these used 23 vCPU-minutes."]}}